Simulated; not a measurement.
{"formula": "C9H10HoN3O9", "space_group": "P-1", "property": "refractive index and optical absorption", "method": {"name": "r²SCAN+rVV10 by independent particles, moved to HSE06's gap, without excitons, local fields, phonons or spin–orbit coupling", "program": "our DFT code", "known_error": "We have no test with 4f electrons held in the core, and in our tests on 54 other crystals with direct gaps over 1.2 eV, it missed the refractive index measured below the gap by 3% on average."}, "notes": ["Local fields would lower the index and the absorption most for light polarised perpendicular to its layers. In our tests on four layered semiconductors, that index less the one within the layers was 0.2 to 0.6 too high, so a large birefringence may be half the real one, and a small one many times too small or of the wrong sign. The 4f electrons of Ho are held in the core, so every transition from or to them is missing, and the real crystal can absorb light below these onsets.", "Coordinates of k are in the reciprocal axes of the conventional cell.", "The remaining notes are on the crystal's structure and ground state.", "Ho is calculated as trivalent, with its 4f electrons held in the core, so their moment and levels are left out. Its PAW file is pslibrary's, regenerated with an added f projector that was set by agreement with VASP.", "The gap in r²SCAN+rVV10 is usually too narrow, but the 4f levels that are left out, above all Pr's and Tb's, can really lie inside a wide gap, and make the real one narrower still."], "structure": {"cell": {"a": 7.858, "b": 9.074, "c": 9.968, "alpha": 66.16, "beta": 72.96, "gamma": 81.34}, "sites": [["Ho", "2i", 0.1215, 0.4465, 0.2054], ["C", "2i", 0.024, 0.5896, 0.4561], ["C", "2i", 0.0718, 0.7734, 0.8876], ["C", "2i", 0.1847, 0.9113, 0.8435], ["C", "2i", 0.2226, 0.9465, 0.958], ["C", "2i", 0.2545, 0.9994, 0.6906], ["C", "2i", 0.33, 0.0705, 0.9233], ["C", "2i", 0.369, 0.1209, 0.6548], ["C", "2i", 0.4064, 0.1547, 0.7688], ["C", "2i", 0.4774, 0.4625, 0.9506], ["O", "2i", -0.0028, 0.7713, 0.7915], ["O", "2i", 0.0151, 0.3226, 0.4677], ["O", "2i", 0.0555, 0.6627, 0.0166], ["O", "2i", 0.0985, 0.6322, 0.3181], ["O", "2i", 0.1752, 0.9622, 0.3634], ["O", "2i", 0.1897, 0.4991, 0.7294], ["O", "2i", 0.3187, 0.429, 0.9787], ["O", "2i", 0.3362, 0.2359, 0.2813], ["O", "2i", 0.3956, 0.5589, 0.1514], ["N", "2i", 0.4444, 0.6866, 0.4587], ["N", "2i", 0.464, 0.2229, 0.5173], ["N", "2i", 0.4772, 0.7251, 0.3091], ["H", "2i", 0.0844, 0.037, 0.3207], ["H", "2i", 0.1151, 0.8616, 0.4286], ["H", "2i", 0.1629, 0.8741, 0.0758], ["H", "2i", 0.2442, 0.4598, 0.8147], ["H", "2i", 0.2256, 0.972, 0.6034], ["H", "2i", 0.2756, 0.5645, 0.6383], ["H", "2i", 0.2968, 0.125, 0.3212], ["H", "2i", 0.3546, 0.0997, 1.0109], ["H", "2i", 0.3965, 0.2387, 0.3543], ["H", "2i", 0.4198, 0.6646, 0.2668]], "relaxed_in": "r²SCAN+rVV10", "starting_structure": "a measured one from the Crystallography Open Database"}, "values": {"refractive_index_at_long_wavelengths": 1.74, "electronic_permittivity": 3.03, "refractive_index_at_589_nm": 1.79, "refractive_index_at_589_nm_by_polarisation": {"at 45° from a": 1.55, "at 16° from c": 1.84, "at 56° from b": 1.95}, "birefringence_at_long_wavelengths": 0.353, "birefringence_at_589_nm": 0.407, "abbe_number": 22, "onset_of_direct_absorption_at_1_per_μm_eV": 4.29, "onset_above_band_gap_eV": 0.03, "onset_of_direct_absorption_at_10_per_μm_eV": 4.32, "direct_absorption_at_589_nm_per_μm": 0, "efficiency_of_an_ideal_solar_cell_0.5_μm_thick_by_direct_absorption_percent": 0.0}, "ground_state": {"method": "r²SCAN+rVV10", "program": "our DFT code", "energy_above_hull_meV_per_atom": 152, "magnetic_order_without_4f_moments": "none"}, "notes_on_the_results": {"notes": ["Every transition is moved up by 0.79 eV, which makes the least direct gap 4.29 eV, as in HSE06. The band gap in HSE06 is 4.26 eV, and without phonons nothing is absorbed between the two.", "The transition across r²SCAN+rVV10's least direct gap, at the zone-boundary point k = (0.5, 0.5, 0.5), is weak: its Kane energy 2|p|²/m is 0.64 eV, as a mean over polarisations. The first transition at that point whose mean Kane energy is 1 eV or more lies 0.59 eV higher. But absorption is strong just above that gap, so the transition across the least direct gap doesn't describe the edge.", "Some polarisation reaches 1 per μm at 4.29 eV, and at 4.41 eV all of them do, a spread of 0.12 eV. The first polarisation lies at 10° from c and the last at 39° from a, 89° apart.", "Up to 11 eV, the mean ε₂, smoothed by 0.1 eV, has 5 peaks, of which the lowest in energy and the most prominent are 3.1 at 4.8 eV, 3.1 at 5.4 eV, 1.6 at 6.5 eV and 2.2 at 9.0 eV.", "The onsets share the error of HSE06's gap. In our tests on crystals other than halides to which it gave 4 to 6 eV, HSE06 missed 14 measured band gaps by 0.4 eV on average, nearly always too narrow, and 28 edges of absorption by as much, either way.", "The remaining notes are on the crystal's structure and ground state.", "Its volume ends 7% smaller than in the measured structure from which it began. The calculation leaves out thermal and zero-point expansion."]}, "run_times": {"this_property": ["Our DFT code, HSE06 single point with band energies (64 atoms, 12 k-points, bands at 8 k-points): 6.0 min on 32 vCPUs (AMD EPYC).", "Our DFT code, r²SCAN+rVV10 single point with independent-particle optics (64 atoms, 36 k-points, 288 bands, k·p interpolation between the k-points): 82 s on 16 vCPUs (AMD EPYC).", "Our DFT code, r²SCAN+rVV10 single point with independent-particle optics (64 atoms, 36 k-points, 1 k-point for the optics, 99 empty bands): 52 s on 16 vCPUs (AMD EPYC).", "Together these used 3.8 vCPU-hours."]}}